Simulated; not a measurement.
{"series": "Ga in place of P at the dislocations of InP", "what_changes": "the dislocation", "about": "These values are gathered from the members' own records, and the series may have further members that aren't given here. A pair of members is compared in the methods that have both. The methods disagree on it if two put it in opposite orders, each by more than any stated margin, and it's otherwise too close to tell if one is within that margin. Signs are counted likewise. A percentage is null where the mean size is within the margin. Agreement between methods doesn't show that they're right.", "quantities": [{"quantity": "the binding energy at the best place found, with the Fermi level at mid-gap unless a note says otherwise, in eV (positive for attraction)", "methods_and_checks": ["Plane-wave PAW DFT, on periodic arrays of dislocations 1 to 4 nm apart. r²SCAN relaxed the structures, and the other methods are single points. This kind of calculation missed its small check against measurements. In Si, r²SCAN binds neutral O 44% and neutral B 90% more strongly than measured, and neutral Au 53% more weakly, though measurements average over sites. A weaker check of sites, mostly against images of nitride alloys, passed with 9 of 10: in eight cases in GaN, AlN and diamond (four from one experiment) r²SCAN puts the solute on the observed side of the core, as its size alone would, and in GaN it picks the dislocation that gathers more Al, but not the one that gathers more Mg. Binding energies in other hosts, and the charge levels, are unchecked."], "members": [{"member": "30° Shockley partial (In core)", "note": "Its charge is 0 at the core and −1 in the perfect crystal. Its Fermi level is 65% of the way up the gap.", "r²SCAN": 1.18, "HSE06": 1.32, "dielectric-dependent r²SCAN hybrid": 1.16}, {"member": "30° Shockley partial (P core)", "r²SCAN": 1.3, "HSE06": 1.41, "dielectric-dependent r²SCAN hybrid": 1.34}, {"member": "90° Shockley partial (In core; double period)", "note": "Its charge is +2 at the core and −1 in the perfect crystal. Its Fermi level is 64% of the way up the gap. Its record lists doubts.", "r²SCAN": 1.52, "HSE06": 1.8, "dielectric-dependent r²SCAN hybrid": 1.44}, {"member": "90° Shockley partial (P core; double period)", "note": "Its record lists doubts.", "r²SCAN": 1.75, "HSE06": 1.91, "dielectric-dependent r²SCAN hybrid": 1.83}, {"member": "perfect 60° dislocation (In core)", "r²SCAN": 1.24, "HSE06": 1.36, "dielectric-dependent r²SCAN hybrid": 1.25}, {"member": "perfect 60° dislocation (P core)", "note": "Its charge is +2 at the core and −1 in the perfect crystal. Its Fermi level is 63% of the way up the gap. Its record lists doubts.", "r²SCAN": 2.43, "HSE06": 2.82, "dielectric-dependent r²SCAN hybrid": 2.45}, {"member": "Lomer edge dislocation (In core)", "note": "Its charge is +1 at the core and 0 in the perfect crystal. Its record lists doubts.", "r²SCAN": 1.07, "HSE06": 1.34, "dielectric-dependent r²SCAN hybrid": 1.18}, {"member": "Lomer edge dislocation (P core)", "note": "Its charge is −1 at the core and 0 in the perfect crystal. Its record lists doubts.", "r²SCAN": 1.29, "HSE06": 1.28, "dielectric-dependent r²SCAN hybrid": 1.34}, {"member": "perfect screw dislocation (glide set)", "r²SCAN": 1.71, "HSE06": 1.88, "dielectric-dependent r²SCAN hybrid": 1.77}], "agreement": {"margin": 0.03, "all methods": {"on_each_member's_sign": {"agree": 9, "disagree": 0}, "on_each_pair's_order": {"agree": 29, "disagree": 3, "too_close_to_tell": 4}}, "HSE06 against r²SCAN": {"on_each_member's_sign": {"agree": 9, "disagree": 0}, "on_each_pair's_order": {"agree": 29, "disagree": 3, "too_close_to_tell": 4}, "mean_difference": 0.181, "mean_absolute_difference_as_percent_of_the_mean_size": 12.2, "mean_absolute_difference_in_changes_between_members_as_percent_of_their_mean_size": 29.3}, "dielectric-dependent r²SCAN hybrid against r²SCAN": {"on_each_member's_sign": {"agree": 9, "disagree": 0}, "on_each_pair's_order": {"agree": 34, "disagree": 0, "too_close_to_tell": 2}, "mean_difference": 0.03, "mean_absolute_difference_as_percent_of_the_mean_size": 3.5, "mean_absolute_difference_in_changes_between_members_as_percent_of_their_mean_size": 14.3}}}]}